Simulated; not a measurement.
{"material": "VZn₃ on H-terminated diamond(110)", "family": "contacts to diamond", "design": {"semiconductor": "diamond", "face": "(110)", "contact": "VZn3", "termination": "H"}, "name": "VZn₃ on H-terminated diamond(110)", "semiconductor": "diamond", "semiconductor_face": "(110)", "contact": "VZn3", "contact_structure": "relaxed from COD 1527225", "contact_space_group": "Pm-3m", "spin": "none, so any magnetic order is left out", "terminating_element": "H", "segregated_element": null, "method": "Periodic cells of alternating semiconductor and contact, each with two interfaces and its own orientation of the contact, which takes the strain. The learned potential PET-MAD chose each cell's endings and arrangement. Our DFT code then relaxed all but the semiconductor's middle in r²SCAN (PAW, 480 eV). A barrier joins r²SCAN's Fermi level to the bulk's HSE06 band edges through the electrostatic potential in that middle, with spin–orbit coupling in the valence edge. It and the interface energy are means of the cell's two interfaces. The interface energy is against the bulk semiconductor and the strained contact, whose strain energy is the learned potential's, at the chemical potentials given, which are in the middle of any range that is left free, and against the pure element for any added atoms. That with no reservoir has each cell at the potentials that favour it least, of those that the two crystals allow. A relaxation has settled once its forces are under 0.12 eV/Å and the next step promises under 0.03 eV, or once they are under 0.35 eV/Å and two steps have gained under 0.03 eV.", "check_against_measurements": {"summary": "This method failed its comparison with measurements on such contacts. Against published hole barriers of 38 contacts on bare or terminated diamond, it was 0.62 eV off (root mean square), and 0.31 eV too high on average. The difference between two contacts or terminations was 0.66 eV off, which ties with the 0.67 eV of predicting none. Compounds and interface energies are unchecked. That comparison came before terminated faces were made to keep their order, and a rerun of most of those cases was no better. The calculated gap is 5.30 eV, against a measured 5.47 (as quoted by Baumann and Nemanich, Journal of Applied Physics 83, 2072, 1998). So these values are this method's, and aren't known to be a real contact's.", "properties": {}}, "notes": ["every interface is clean and at 0 K; the search lets the outer 3 to 4 Å of each crystal mix, which for a reactive metal can take up most or all of the contact, as that may be only 11 Å thick", "the search is short and can miss the lowest arrangement, and the barriers have no image lowering or band bending", "the k-mesh is shifted to leave out the zone's centre, so states at a band's very edge aren't sampled; a negative barrier means that the Fermi level lies in the band, and its size is rough", "VASP supplied the band edges' small steps from the k-mesh to the true extrema, and the spin–orbit shift", "each face has one terminating atom for each of its outer atoms, and the search favoured arrangements that keep that layer on it under the contact"], "caution": "Some of these results are doubtful; see the notes after them.", "electron_barrier_eV": 4.83, "hole_barrier_eV": 0.47, "hse06_band_gap_eV": 5.3, "interface_energy_J_per_m2": 0.64, "interface_energy_with_no_reservoir_J_per_m2": 0.7, "values_are": "means over the cells", "cells_without_a_result": 0, "barrier_standard_error_eV": 0.1, "barrier_standard_error_is": "from the 0.14 eV by which such a contact's cells usually scatter", "chemical_potentials_against_the_elements_eV": {"C": 0.0, "V": -0.17, "Zn": -0.06}, "cells": [{"contact_face": "(100)", "contact_strains_percent": [-0.1, -5.8], "area_angstrom2": 53.8, "formula": "C192H24V12Zn44", "electron_barrier_eV": 4.82, "hole_barrier_eV": 0.48, "interface_energy_J_per_m2": 0.64, "k_mesh": [4, 4, 1], "largest_force_eV_per_angstrom": 0.277, "relaxation_settled": true, "thickest_mixed_layer_angstrom": 0.0, "contact_atoms": 56, "contact_atoms_over_3.6_angstrom_from_the_semiconductors": 56, "structure_from_the_learned_potential": {"lattice_angstrom": [[0.0, 7.121, 0.0], [-7.553, 0.0, 0.0], [-0.641, -0.303, 38.512]], "species": ["V", "V", "V", "V", "Zn", "Zn", "Zn", "Zn", "Zn", "Zn", "Zn", "Zn", "Zn", "Zn", "Zn", "Zn", "H", "H", "H", "H", "H", "H", "H", "H", "H", "H", "H", "H", "C", "C", "C", "C", "C", "C", "C", "C", "C", "C", "C", "C", "C", "C", "C", "C", "C", "C", "C", "C", "C", "C", "C", "C", "C", "C", "C", "C", "C", "C", "C", "C", "C", "C", "C", "C", "C", "C", "C", "C", "C", "C", "C", "C", "C", "C", "C", "C", "C", "C", "C", "C", "C", "C", "C", "C", "C", "C", "C", "C", "C", "C", "C", "C", "C", "C", "C", "C", "C", "C", "C", "C", "C", "C", "C", "C", "C", "C", "C", "C", "C", "C", "C", "C", "C", "C", "C", "C", "C", "C", "C", "C", "C", "C", "C", "C", "C", "C", "C", "C", "C", "C", "C", "C", "C", "C", "C", "C", "C", "C", "C", "C", "C", "C", "C", "C", "C", "C", "C", "C", "C", "C", "C", "C", "C", "C", "C", "C", "C", "C", "C", "C", "C", "C", "C", "C", "C", "C", "C", "C", "C", "C", "C", "C", "C", "C", "C", "C", "C", "C", "C", "C", "C", "C", "C", "C", "C", "C", "C", "C", "C", "C", "C", "C", "C", "C", "C", "C", "C", "C", "C", "C", "C", "C", "C", "C", "C", "C", "C", "C", "C", "C", "C", "C", "C", "C", "C", "C", "C", "C", "C", "C", "H", "H", "H", "H", "H", "H", "H", "H", "H", "H", "H", "H", "Zn", "Zn", "Zn", "Zn", "Zn", "Zn", "Zn", "Zn", "Zn", "Zn", "Zn", "Zn", "V", "V", "V", "V", "Zn", "Zn", "Zn", "Zn", "Zn", "Zn", "Zn", "Zn", "V", "V", "V", "V", "Zn", "Zn", "Zn", "Zn", "Zn", "Zn", "Zn", "Zn", "Zn", "Zn", "Zn", "Zn"], "cartesian_positions_angstrom": [[-1.33, 1.214, -15.317], [-1.33, 4.774, -15.317], [-5.105, 4.775, -15.305], [-5.105, 1.214, -15.305], [-6.993, 2.995, -15.297], [-6.993, 6.556, -15.297], [-3.22, 2.995, -15.296], [-3.22, 6.555, -15.296], [-6.998, 4.773, -13.379], [-6.998, 1.212, -13.379], [-3.209, 4.772, -13.375], [-3.209, 1.211, -13.375], [-1.329, 6.55, -13.371], [-1.329, 2.989, -13.371], [-5.106, 2.992, -13.349], [-5.106, 6.552, -13.349], [-1.257, 1.202, -10.335], [0.007, 3.253, -10.326], [-5.032, 3.254, -10.321], [-7.545, 6.812, -10.325], [-3.78, 4.753, -10.32], [-2.522, 6.813, -10.326], [-2.525, 3.248, -10.33], [-6.287, 1.192, -10.318], [-3.783, 1.192, -10.32], [-5.03, 6.813, -10.321], [-1.262, 4.758, -10.33], [-6.287, 4.758, -10.318], [-7.552, 2.653, -9.409], [-6.293, 1.795, -9.406], [-1.258, 1.796, -9.414], [-5.034, 2.654, -9.406], [-7.552, 6.213, -9.408], [-3.776, 1.796, -9.407], [-5.032, 6.213, -9.406], [-3.776, 5.353, -9.406], [-1.259, 5.356, -9.412], [-2.519, 6.213, -9.41], [-2.518, 2.653, -9.412], [-6.292, 5.357, -9.403], [0.002, 3.566, -8.181], [-1.258, 0.887, -8.182], [-5.034, 3.565, -8.177], [-6.297, 0.882, -8.177], [-0.003, 0.003, -8.18], [-5.035, 0.005, -8.179], [-1.256, 4.445, -8.179], [-3.775, 4.443, -8.177], [-6.292, 4.445, -8.174], [-3.776, 0.885, -8.176], [-2.516, 0.004, -8.181], [-2.515, 3.564, -8.182], [-6.294, 5.341, -6.917], [-1.257, 5.342, -6.922], [-6.294, 1.778, -6.92], [-3.774, 5.341, -6.922], [0.002, 6.234, -6.921], [-5.035, 6.233, -6.919], [-7.551, 2.673, -6.922], [-1.257, 1.78, -6.922], [-3.776, 1.78, -6.918], [-2.516, 6.234, -6.921], [-5.035, 2.672, -6.919], [-2.517, 2.674, -6.92], [-3.775, 0.886, -5.662], [-2.516, 3.564, -5.661], [-1.257, 4.451, -5.665], [-6.292, 0.888, -5.662], [-5.038, 3.56, -5.658], [0.002, 3.562, -5.662], [0.002, 0.001, -5.661], [-1.259, 0.888, -5.664], [-2.516, -0.001, -5.663], [-5.035, 0.0, -5.658], [-3.777, 4.45, -5.664], [-6.294, 4.452, -5.66], [-3.775, 1.777, -4.404], [-2.518, 2.672, -4.404], [-7.553, 2.669, -4.404], [-2.516, 6.231, -4.405], [-5.035, 2.667, -4.401], [-1.26, 1.777, -4.404], [-1.258, 5.338, -4.405], [-0.001, 6.231, -4.402], [-6.294, 1.776, -4.404], [-5.035, 6.229, -4.403], [-6.295, 5.34, -4.402], [-3.775, 5.339, -4.404], [0.0, 0.0, -3.147], [-1.259, 4.451, -3.147], [0.0, 3.561, -3.147], [-1.259, 0.89, -3.147], [-5.036, 0.0, -3.147], [-6.294, 4.451, -3.147], [-5.036, 3.561, -3.147], [-6.294, 0.89, -3.147], [-2.518, 0.0, -3.147], [-3.777, 4.451, -3.147], [-2.518, 3.561, -3.147], [-3.777, 0.89, -3.147], [-6.294, 1.78, -1.888], [0.0, 6.231, -1.888], [-6.294, 5.341, -1.888], [0.0, 2.67, -1.888], [-3.777, 1.78, -1.888], [-5.036, 6.231, -1.888], [-3.777, 5.341, -1.888], [-5.036, 2.67, -1.888], [-1.259, 1.78, -1.888], [-2.518, 6.231, -1.888], [-1.259, 5.341, -1.888], [-2.518, 2.67, -1.888], [-5.036, 3.561, -0.629], [-6.294, 0.89, -0.629], [-5.036, 0.0, -0.629], [-6.294, 4.451, -0.629], [-2.518, 3.561, -0.629], [-3.777, 0.89, -0.629], [-2.518, 0.0, -0.629], [-3.777, 4.451, -0.629], [0.0, 3.561, -0.629], [-1.259, 0.89, -0.629], [0.0, 0.0, -0.629], [-1.259, 4.451, -0.629], [-3.777, 5.341, 0.629], [-5.036, 2.67, 0.629], [-3.777, 1.78, 0.629], [-5.036, 6.231, 0.629], [-1.259, 5.341, 0.629], [-2.518, 2.67, 0.629], [-1.259, 1.78, 0.629], [-2.518, 6.231, 0.629], [-6.294, 5.341, 0.629], [-7.553, 2.67, 0.629], [-6.294, 1.78, 0.629], [-7.553, 6.231, 0.629], [-2.518, 0.0, 1.888], [-3.777, 4.451, 1.888], [-2.518, 3.561, 1.888], [-3.777, 0.89, 1.888], [0.0, 0.0, 1.888], [-1.259, 4.451, 1.888], [0.0, 3.561, 1.888], [-1.259, 0.89, 1.888], [-5.036, 0.0, 1.888], [-6.294, 4.451, 1.888], [-5.036, 3.561, 1.888], [-6.294, 0.89, 1.888], [-1.259, 1.78, 3.147], [-2.518, 6.231, 3.147], [-1.259, 5.341, 3.147], [-2.518, 2.67, 3.147], [-6.294, 1.78, 3.147], [-7.553, 6.231, 3.147], [-6.294, 5.341, 3.147], [-7.553, 2.67, 3.147], [-3.777, 1.78, 3.147], [-5.036, 6.231, 3.147], [-3.777, 5.341, 3.147], [-5.036, 2.67, 3.147], [-2.516, 3.56, 4.403], [-3.778, 4.451, 4.405], [-1.257, 0.89, 4.404], [-1.258, 4.451, 4.399], [-5.036, 3.559, 4.404], [-7.553, 3.56, 4.401], [0.002, -0.001, 4.404], [-6.294, 4.451, 4.402], [-6.293, 0.89, 4.403], [-2.517, 0.001, 4.4], [-3.775, 0.89, 4.403], [-5.034, -0.0, 4.403], [-3.774, 5.343, 5.662], [-5.036, 2.669, 5.66], [-2.519, 2.669, 5.661], [0.004, 2.673, 5.66], [-1.26, 5.338, 5.659], [-1.255, 1.785, 5.662], [-7.554, 6.229, 5.661], [-6.294, 5.34, 5.661], [-6.294, 1.78, 5.661], [-2.516, 6.232, 5.657], [-3.778, 1.781, 5.659], [-5.035, 6.229, 5.659], [-3.777, 4.45, 6.918], [-5.037, 3.56, 6.918], [-2.516, 0.001, 6.916], [-1.258, 0.892, 6.92], [-0.001, 3.558, 6.92], [-0.001, 7.119, 6.92], [-2.516, 3.561, 6.919], [-6.295, 0.89, 6.919], [-5.035, -0.001, 6.917], [-3.776, 0.89, 6.916], [-1.257, 4.451, 6.919], [-6.297, 4.448, 6.918], [-2.521, 6.229, 8.174], [-1.257, 1.785, 8.178], [-3.779, 5.342, 8.179], [-5.034, 2.666, 8.176], [-3.776, 1.784, 8.174], [-2.516, 2.667, 8.176], [-7.552, 2.665, 8.177], [-6.293, 1.784, 8.178], [-0.001, 6.227, 8.182], [-1.262, 5.344, 8.177], [-5.037, 6.228, 8.177], [-6.295, 5.343, 8.176], [-5.036, 3.578, 9.406], [-2.518, 0.019, 9.404], [-6.296, 4.434, 9.407], [-1.259, 4.434, 9.408], [-3.778, 4.434, 9.409], [-1.258, 0.872, 9.404], [-2.518, 3.578, 9.406], [-3.776, 0.872, 9.401], [-6.294, 0.873, 9.406], [-7.554, 3.576, 9.407], [-5.035, 0.018, 9.405], [0.001, 0.016, 9.414], [-2.522, 6.536, 10.314], [-1.265, 5.03, 10.324], [-5.033, 2.976, 10.32], [-6.295, 5.033, 10.322], [-3.782, 5.038, 10.321], [-1.252, 1.477, 10.315], [-3.77, 1.473, 10.315], [-2.52, 2.977, 10.32], [-6.295, 1.471, 10.322], [-7.551, 2.978, 10.325], [-5.033, 6.537, 10.318], [-0.005, 6.536, 10.33], [-1.966, 2.686, 13.505], [-1.966, 6.246, 13.505], [-3.858, 0.909, 13.51], [-3.858, 4.469, 13.51], [-5.745, 6.248, 13.509], [-5.745, 2.687, 13.509], [-0.077, 4.472, 13.51], [-0.078, 0.911, 13.51], [-3.857, 6.252, 15.425], [-3.857, 2.692, 15.425], [-0.081, 6.252, 15.427], [-0.081, 2.692, 15.427], [-1.97, 0.909, 15.45], [-1.97, 4.47, 15.45], [-5.746, 4.47, 15.452], [-5.746, 0.91, 15.452], [-5.747, 6.252, 17.384], [-1.971, 6.252, 17.383], [-5.747, 2.691, 17.384], [-1.971, 2.691, 17.383], [-0.084, 4.472, 17.377], [-3.86, 4.472, 17.377], [-0.084, 0.911, 17.377], [-3.86, 0.911, 17.377], [-5.747, 4.471, 19.322], [-1.971, 4.471, 19.322], [-5.747, 0.91, 19.322], [-1.971, 0.91, 19.322], [-0.083, 6.252, 19.326], [-3.86, 6.252, 19.326], [-0.083, 2.692, 19.326], [-3.86, 2.692, 19.326], [-5.748, 6.253, 21.267], [-1.972, 6.252, 21.263], [-5.748, 2.692, 21.267], [-1.972, 2.692, 21.263], [-0.083, 4.472, 21.271], [-3.862, 4.472, 21.271], [-0.083, 0.912, 21.271], [-3.862, 0.912, 21.271]]}, "structure_relaxed_in_r2scan": {"lattice_angstrom": [[0.0, 7.121, 0.0], [-7.553, 0.0, 0.0], [-0.641, -0.3, 38.352]], "species": ["V", "V", "V", "V", "Zn", "Zn", "Zn", "Zn", "Zn", "Zn", "Zn", "Zn", "Zn", "Zn", "Zn", "Zn", "H", "H", "H", "H", "H", "H", "H", "H", "H", "H", "H", "H", "C", "C", "C", "C", "C", "C", "C", "C", "C", "C", "C", "C", "C", "C", "C", "C", "C", "C", "C", "C", "C", "C", "C", "C", "C", "C", "C", "C", "C", "C", "C", "C", "C", "C", "C", "C", "C", "C", "C", "C", "C", "C", "C", "C", "C", "C", "C", "C", "C", "C", "C", "C", "C", "C", "C", "C", "C", "C", "C", "C", "C", "C", "C", "C", "C", "C", "C", "C", "C", "C", "C", "C", "C", "C", "C", "C", "C", "C", "C", "C", "C", "C", "C", "C", "C", "C", "C", "C", "C", "C", "C", "C", "C", "C", "C", "C", "C", "C", "C", "C", "C", "C", "C", "C", "C", "C", "C", "C", "C", "C", "C", "C", "C", "C", "C", "C", "C", "C", "C", "C", "C", "C", "C", "C", "C", "C", "C", "C", "C", "C", "C", "C", "C", "C", "C", "C", "C", "C", "C", "C", "C", "C", "C", "C", "C", "C", "C", "C", "C", "C", "C", "C", "C", "C", "C", "C", "C", "C", "C", "C", "C", "C", "C", "C", "C", "C", "C", "C", "C", "C", "C", "C", "C", "C", "C", "C", "C", "C", "C", "C", "C", "C", "C", "C", "C", "C", "C", "C", "C", "C", "C", "C", "H", "H", "H", "H", "H", "H", "H", "H", "H", "H", "H", "H", "Zn", "Zn", "Zn", "Zn", "Zn", "Zn", "Zn", "Zn", "Zn", "Zn", "Zn", "Zn", "V", "V", "V", "V", "Zn", "Zn", "Zn", "Zn", "Zn", "Zn", "Zn", "Zn", "V", "V", "V", "V", "Zn", "Zn", "Zn", "Zn", "Zn", "Zn", "Zn", "Zn", "Zn", "Zn", "Zn", "Zn"], "cartesian_positions_angstrom": [[-1.329, 1.21, -15.221], [-1.329, 4.771, -15.221], [-5.106, 4.771, -15.217], [-5.106, 1.21, -15.217], [-6.994, 2.99, -15.229], [-6.994, 6.551, -15.229], [-3.217, 2.991, -15.229], [-3.217, 6.551, -15.229], [-6.994, 4.77, -13.36], [-6.994, 1.209, -13.36], [-3.218, 4.77, -13.36], [-3.218, 1.21, -13.36], [-1.329, 6.551, -13.303], [-1.329, 2.99, -13.303], [-5.105, 2.991, -13.297], [-5.105, 6.551, -13.298], [-1.259, 1.211, -10.331], [0.004, 3.244, -10.336], [-5.035, 3.251, -10.341], [-7.549, 6.8, -10.335], [-3.779, 4.764, -10.341], [-2.523, 6.798, -10.336], [-2.522, 3.247, -10.336], [-6.292, 1.212, -10.334], [-3.779, 1.211, -10.333], [-5.035, 6.803, -10.336], [-1.258, 4.768, -10.337], [-6.293, 4.763, -10.34], [-7.551, 2.653, -9.415], [-6.292, 1.801, -9.414], [-1.26, 1.803, -9.412], [-5.035, 2.658, -9.42], [-7.55, 6.208, -9.414], [-3.779, 1.801, -9.412], [-5.036, 6.211, -9.415], [-3.779, 5.355, -9.421], [-1.258, 5.358, -9.417], [-2.52, 6.207, -9.415], [-2.521, 2.654, -9.416], [-6.292, 5.354, -9.42], [-0.002, 3.564, -8.185], [-1.259, 0.888, -8.183], [-5.036, 3.565, -8.187], [-6.297, 0.886, -8.185], [-0.002, 0.001, -8.185], [-5.036, 0.006, -8.187], [-1.26, 4.448, -8.184], [-3.777, 4.45, -8.186], [-6.296, 4.447, -8.186], [-3.773, 0.885, -8.185], [-2.515, -0.001, -8.186], [-2.519, 3.564, -8.185], [-6.294, 5.339, -6.924], [-1.259, 5.34, -6.923], [-6.293, 1.781, -6.925], [-3.779, 5.339, -6.922], [0.001, 6.231, -6.923], [-5.037, 6.233, -6.925], [-7.554, 2.671, -6.923], [-1.26, 1.782, -6.923], [-3.778, 1.781, -6.926], [-2.519, 6.23, -6.923], [-5.036, 2.675, -6.923], [-2.519, 2.672, -6.923], [-3.779, 0.891, -5.666], [-2.517, 3.561, -5.664], [-1.257, 4.45, -5.664], [-6.296, 0.89, -5.666], [-5.035, 3.562, -5.662], [0.001, 3.559, -5.664], [-0.002, -0.001, -5.664], [-1.26, 0.89, -5.666], [-2.52, -0.0, -5.665], [-5.037, 0.0, -5.665], [-3.776, 4.451, -5.663], [-6.295, 4.451, -5.664], [-3.777, 1.779, -4.406], [-2.518, 2.67, -4.405], [-7.554, 2.67, -4.404], [-2.518, 6.232, -4.405], [-5.035, 2.67, -4.405], [-1.26, 1.779, -4.406], [-1.26, 5.34, -4.406], [-0.001, 6.231, -4.405], [-6.295, 1.78, -4.406], [-5.036, 6.232, -4.406], [-6.295, 5.341, -4.404], [-3.777, 5.341, -4.405], [0.0, 0.0, -3.147], [-1.259, 4.451, -3.147], [0.0, 3.561, -3.147], [-1.259, 0.89, -3.147], [-5.036, 0.0, -3.147], [-6.294, 4.451, -3.147], [-5.036, 3.561, -3.147], [-6.294, 0.89, -3.147], [-2.518, 0.0, -3.147], [-3.777, 4.451, -3.147], [-2.518, 3.561, -3.147], [-3.777, 0.89, -3.147], [-6.294, 1.78, -1.888], [0.0, 6.231, -1.888], [-6.294, 5.341, -1.888], [0.0, 2.67, -1.888], [-3.777, 1.78, -1.888], [-5.036, 6.231, -1.888], [-3.777, 5.341, -1.888], [-5.036, 2.67, -1.888], [-1.259, 1.78, -1.888], [-2.518, 6.231, -1.888], [-1.259, 5.341, -1.888], [-2.518, 2.67, -1.888], [-5.036, 3.561, -0.629], [-6.294, 0.89, -0.629], [-5.036, 0.0, -0.629], [-6.294, 4.451, -0.629], [-2.518, 3.561, -0.629], [-3.777, 0.89, -0.629], [-2.518, 0.0, -0.629], [-3.777, 4.451, -0.629], [0.0, 3.561, -0.629], [-1.259, 0.89, -0.629], [0.0, 0.0, -0.629], [-1.259, 4.451, -0.629], [-3.777, 5.341, 0.629], [-5.036, 2.67, 0.629], [-3.777, 1.78, 0.629], [-5.036, 6.231, 0.629], [-1.259, 5.341, 0.629], [-2.518, 2.67, 0.629], [-1.259, 1.78, 0.629], [-2.518, 6.231, 0.629], [-6.294, 5.341, 0.629], [-7.553, 2.67, 0.629], [-6.294, 1.78, 0.629], [-7.553, 6.231, 0.629], [-2.518, 0.0, 1.888], [-3.777, 4.451, 1.888], [-2.518, 3.561, 1.888], [-3.777, 0.89, 1.888], [0.0, 0.0, 1.888], [-1.259, 4.451, 1.888], [0.0, 3.561, 1.888], [-1.259, 0.89, 1.888], [-5.036, 0.0, 1.888], [-6.294, 4.451, 1.888], [-5.036, 3.561, 1.888], [-6.294, 0.89, 1.888], [-1.259, 1.78, 3.147], [-2.518, 6.231, 3.147], [-1.259, 5.341, 3.147], [-2.518, 2.67, 3.147], [-6.294, 1.78, 3.147], [-7.553, 6.231, 3.147], [-6.294, 5.341, 3.147], [-7.553, 2.67, 3.147], [-3.777, 1.78, 3.147], [-5.036, 6.231, 3.147], [-3.777, 5.341, 3.147], [-5.036, 2.67, 3.147], [-2.519, 3.56, 4.406], [-3.776, 4.452, 4.405], [-1.259, 0.892, 4.406], [-1.26, 4.451, 4.405], [-5.035, 3.561, 4.405], [-7.554, 3.561, 4.405], [-0.001, 0.0, 4.405], [-6.294, 4.452, 4.405], [-6.296, 0.892, 4.406], [-2.518, 0.001, 4.405], [-3.777, 0.891, 4.405], [-5.037, 0.001, 4.405], [-3.778, 5.342, 5.664], [-5.035, 2.672, 5.665], [-2.517, 2.671, 5.666], [0.002, 2.671, 5.665], [-1.262, 5.341, 5.665], [-1.258, 1.781, 5.666], [-7.556, 6.231, 5.664], [-6.297, 5.342, 5.664], [-6.293, 1.779, 5.666], [-2.52, 6.233, 5.664], [-3.777, 1.781, 5.665], [-5.038, 6.232, 5.664], [-3.777, 4.453, 6.924], [-5.036, 3.562, 6.924], [-2.517, -0.001, 6.925], [-1.258, 0.892, 6.925], [-0.001, 3.561, 6.924], [-0.0, 7.12, 6.924], [-2.518, 3.561, 6.925], [-6.295, 0.89, 6.926], [-5.035, 0.0, 6.923], [-3.775, 0.891, 6.924], [-1.26, 4.453, 6.925], [-6.296, 4.453, 6.924], [-2.518, 6.228, 8.187], [-1.259, 1.784, 8.186], [-3.777, 5.346, 8.185], [-5.035, 2.669, 8.185], [-3.777, 1.783, 8.185], [-2.518, 2.667, 8.185], [-7.553, 2.668, 8.186], [-6.294, 1.785, 8.185], [0.001, 6.228, 8.185], [-1.258, 5.345, 8.187], [-5.035, 6.23, 8.185], [-6.293, 5.345, 8.185], [-5.035, 3.582, 9.416], [-2.516, 0.017, 9.419], [-6.294, 4.434, 9.416], [-1.26, 4.434, 9.418], [-3.776, 4.435, 9.417], [-1.258, 0.87, 9.415], [-2.518, 3.58, 9.416], [-3.775, 0.869, 9.415], [-6.295, 0.87, 9.413], [-7.554, 3.582, 9.416], [-5.035, 0.018, 9.419], [-0.0, 0.016, 9.419], [-2.516, 6.548, 10.34], [-1.258, 5.026, 10.336], [-5.035, 2.992, 10.337], [-6.294, 5.026, 10.336], [-3.776, 5.026, 10.337], [-1.258, 1.461, 10.335], [-3.776, 1.459, 10.335], [-2.519, 2.989, 10.336], [-6.296, 1.46, 10.333], [-7.555, 2.992, 10.336], [-5.033, 6.548, 10.339], [0.001, 6.546, 10.34], [-1.969, 2.692, 13.462], [-1.969, 6.252, 13.462], [-3.858, 0.911, 13.523], [-3.858, 4.473, 13.523], [-5.748, 6.252, 13.463], [-5.747, 2.692, 13.463], [-0.082, 4.472, 13.521], [-0.082, 0.911, 13.521], [-3.858, 6.252, 15.397], [-3.858, 2.691, 15.397], [-0.081, 6.252, 15.396], [-0.082, 2.691, 15.396], [-1.97, 0.911, 15.389], [-1.97, 4.472, 15.389], [-5.746, 4.472, 15.389], [-5.746, 0.911, 15.389], [-5.746, 6.252, 17.324], [-1.97, 6.252, 17.324], [-5.746, 2.691, 17.324], [-1.97, 2.691, 17.324], [-0.081, 4.472, 17.316], [-3.858, 4.472, 17.317], [-0.081, 0.911, 17.316], [-3.858, 0.911, 17.317], [-5.747, 4.472, 19.264], [-1.97, 4.472, 19.264], [-5.747, 0.911, 19.264], [-1.97, 0.911, 19.264], [-0.082, 6.252, 19.264], [-3.858, 6.252, 19.264], [-0.082, 2.691, 19.264], [-3.858, 2.691, 19.264], [-5.747, 6.252, 21.202], [-1.97, 6.252, 21.201], [-5.747, 2.691, 21.202], [-1.97, 2.691, 21.201], [-0.081, 4.472, 21.21], [-3.859, 4.472, 21.21], [-0.081, 0.911, 21.21], [-3.859, 0.911, 21.21]]}}, {"contact_face": "(100)", "contact_strains_percent": [-0.1, -5.8], "area_angstrom2": 53.8, "formula": "C192H24V12Zn44", "electron_barrier_eV": 4.84, "hole_barrier_eV": 0.46, "interface_energy_J_per_m2": 0.63, "k_mesh": [6, 4, 1], "largest_force_eV_per_angstrom": 0.211, "relaxation_settled": true, "thickest_mixed_layer_angstrom": 0.0, "contact_atoms": 56, "contact_atoms_over_3.6_angstrom_from_the_semiconductors": 56, "structure_from_the_learned_potential": {"lattice_angstrom": [[5.035, 0.0, 0.0], [0.0, 10.682, 0.0], [0.789, -5.15, 38.464]], "species": ["V", "V", "V", "V", "Zn", "Zn", "Zn", "Zn", "Zn", "Zn", "Zn", "Zn", "Zn", "Zn", "Zn", "Zn", "H", "H", "H", "H", "H", "H", "H", "H", "H", "H", "H", "H", "C", "C", "C", "C", "C", "C", "C", "C", "C", "C", "C", "C", "C", "C", "C", "C", "C", "C", "C", "C", "C", "C", "C", "C", "C", "C", "C", "C", "C", "C", "C", "C", "C", "C", "C", "C", "C", "C", "C", "C", "C", "C", "C", "C", "C", "C", "C", "C", "C", "C", "C", "C", "C", "C", "C", "C", "C", "C", "C", "C", "C", "C", "C", "C", "C", "C", "C", "C", "C", "C", "C", "C", "C", "C", "C", "C", "C", "C", "C", "C", "C", "C", "C", "C", "C", "C", "C", "C", "C", "C", "C", "C", "C", "C", "C", "C", "C", "C", "C", "C", "C", "C", "C", "C", "C", "C", "C", "C", "C", "C", "C", "C", "C", "C", "C", "C", "C", "C", "C", "C", "C", "C", "C", "C", "C", "C", "C", "C", "C", "C", "C", "C", "C", "C", "C", "C", "C", "C", "C", "C", "C", "C", "C", "C", "C", "C", "C", "C", "C", "C", "C", "C", "C", "C", "C", "C", "C", "C", "C", "C", "C", "C", "C", "C", "C", "C", "C", "C", "C", "C", "C", "C", "C", "C", "C", "C", "C", "C", "C", "C", "C", "C", "C", "C", "C", "C", "C", "C", "C", "C", "C", "C", "H", "H", "H", "H", "H", "H", "H", "H", "H", "H", "H", "H", "Zn", "Zn", "Zn", "Zn", "Zn", "Zn", "Zn", "Zn", "Zn", "Zn", "Zn", "Zn", "V", "V", "V", "V", "Zn", "Zn", "Zn", "Zn", "Zn", "Zn", "Zn", "Zn", "V", "V", "V", "V", "Zn", "Zn", "Zn", "Zn", "Zn", "Zn", "Zn", "Zn", "Zn", "Zn", "Zn", "Zn"], "cartesian_positions_angstrom": [[2.375, 5.618, -15.374], [4.896, 8.29, -15.369], [4.886, 2.948, -15.366], [2.372, 0.28, -15.364], [4.891, 5.618, -15.351], [2.376, 8.292, -15.344], [4.888, 0.281, -15.342], [2.368, 2.948, -15.342], [3.646, 6.943, -13.431], [1.128, 6.948, -13.435], [1.114, 4.279, -13.426], [3.634, 4.279, -13.43], [3.643, 9.623, -13.426], [1.123, 9.625, -13.418], [3.626, 1.608, -13.41], [1.109, 1.612, -13.416], [5.038, 3.242, -10.332], [2.526, 3.247, -10.335], [1.253, 4.764, -10.328], [3.777, 4.763, -10.326], [2.515, 10.375, -10.329], [3.777, 8.324, -10.324], [1.263, 1.195, -10.324], [3.782, 1.194, -10.324], [-0.005, 10.37, -10.326], [2.513, 6.813, -10.32], [1.261, 8.325, -10.32], [-0.002, 6.816, -10.32], [-0.001, 2.65, -9.411], [1.259, 5.361, -9.411], [2.517, 2.652, -9.415], [3.776, 1.797, -9.411], [1.259, 1.797, -9.41], [3.777, 5.361, -9.41], [3.774, 8.92, -9.408], [0.0, 6.215, -9.406], [2.518, 9.776, -9.413], [1.26, 8.922, -9.405], [2.517, 6.214, -9.406], [-0.002, 9.771, -9.409], [-0.001, 3.566, -8.182], [2.517, 7.125, -8.178], [3.78, 0.889, -8.179], [3.776, 8.008, -8.18], [1.259, 4.449, -8.182], [1.262, 0.887, -8.18], [2.517, 3.565, -8.185], [-0.001, 7.127, -8.176], [3.776, 4.449, -8.181], [0.002, 0.004, -8.181], [2.522, 0.005, -8.184], [1.258, 8.008, -8.177], [1.258, 1.782, -6.921], [2.518, 2.675, -6.922], [0.004, 6.229, -6.923], [2.518, 6.228, -6.921], [3.777, 8.902, -6.923], [3.776, 1.782, -6.921], [5.034, 2.674, -6.921], [3.78, 5.338, -6.917], [1.259, 8.903, -6.921], [2.518, 9.796, -6.922], [0.0, 9.794, -6.921], [1.26, 5.336, -6.918], [2.52, 3.56, -5.661], [1.26, 0.894, -5.662], [5.037, 7.118, -5.665], [0.0, 0.004, -5.665], [2.518, 0.002, -5.664], [3.778, 4.451, -5.659], [5.036, 3.56, -5.661], [1.262, 8.01, -5.665], [3.776, 0.894, -5.663], [3.778, 8.012, -5.666], [2.52, 7.118, -5.663], [1.26, 4.448, -5.662], [0.002, 9.793, -4.408], [2.518, 2.67, -4.405], [0.003, 6.231, -4.405], [5.036, 2.669, -4.405], [1.261, 5.34, -4.406], [3.779, 5.342, -4.404], [3.776, 1.782, -4.405], [1.26, 8.9, -4.407], [2.519, 9.793, -4.408], [1.26, 1.782, -4.404], [2.52, 6.23, -4.405], [3.778, 8.901, -4.406], [0.0, 7.121, -3.147], [3.777, 4.451, -3.147], [0.0, 0.0, -3.147], [3.777, 8.011, -3.147], [0.0, 3.561, -3.147], [3.777, 0.89, -3.147], [2.518, 7.121, -3.147], [1.259, 4.451, -3.147], [2.518, 0.0, -3.147], [1.259, 8.011, -3.147], [2.518, 3.561, -3.147], [1.259, 0.89, -3.147], [1.259, 8.902, -1.888], [0.0, 6.231, -1.888], [1.259, 1.78, -1.888], [0.0, 9.792, -1.888], [1.259, 5.341, -1.888], [0.0, 2.67, -1.888], [3.777, 8.902, -1.888], [2.518, 6.231, -1.888], [3.777, 1.78, -1.888], [2.518, 9.792, -1.888], [3.777, 5.341, -1.888], [2.518, 2.67, -1.888], [2.518, 0.0, -0.629], [1.259, 8.011, -0.629], [2.518, 3.561, -0.629], [1.259, 0.89, -0.629], [2.518, 7.121, -0.629], [1.259, 4.451, -0.629], [0.0, 0.0, -0.629], [3.777, 8.011, -0.629], [0.0, 3.561, -0.629], [3.777, 0.89, -0.629], [0.0, 7.121, -0.629], [3.777, 4.451, -0.629], [3.777, 1.78, 0.629], [2.518, 9.792, 0.629], [3.777, 5.341, 0.629], [2.518, 2.67, 0.629], [3.777, 8.902, 0.629], [2.518, 6.231, 0.629], [1.259, 1.78, 0.629], [0.0, 9.792, 0.629], [1.259, 5.341, 0.629], [0.0, 2.67, 0.629], [1.259, 8.902, 0.629], [0.0, 6.231, 0.629], [0.0, 3.561, 1.888], [3.777, 0.89, 1.888], [0.0, 7.121, 1.888], [3.777, 4.451, 1.888], [0.0, 0.0, 1.888], [3.777, 8.011, 1.888], [2.518, 3.561, 1.888], [1.259, 0.89, 1.888], [2.518, 7.121, 1.888], [1.259, 4.451, 1.888], [2.518, 0.0, 1.888], [1.259, 8.011, 1.888], [1.259, 5.341, 3.147], [0.0, 2.67, 3.147], [1.259, 8.902, 3.147], [0.0, 6.231, 3.147], [1.259, 1.78, 3.147], [0.0, 9.792, 3.147], [3.777, 5.341, 3.147], [2.518, 2.67, 3.147], [3.777, 8.902, 3.147], [2.518, 6.231, 3.147], [3.777, 1.78, 3.147], [2.518, 9.792, 3.147], [2.515, -0.001, 4.406], [2.52, 7.122, 4.405], [1.258, 4.452, 4.407], [3.774, 4.45, 4.406], [1.263, 8.013, 4.404], [1.257, 0.891, 4.404], [5.04, 7.123, 4.404], [2.515, 3.56, 4.405], [0.0, 3.562, 4.406], [5.035, -0.001, 4.406], [3.775, 0.888, 4.405], [3.779, 8.012, 4.404], [2.517, 9.791, 5.664], [2.52, 6.233, 5.662], [1.258, 8.902, 5.659], [5.037, 6.233, 5.662], [1.261, 5.344, 5.663], [-0.0, 2.67, 5.663], [5.035, 9.792, 5.663], [3.779, 5.341, 5.664], [2.517, 2.672, 5.663], [3.777, 8.903, 5.659], [1.259, 1.778, 5.663], [3.776, 1.779, 5.663], [2.516, 10.68, 6.922], [2.514, 7.124, 6.92], [-0.003, 7.123, 6.92], [1.255, 8.018, 6.918], [5.04, 3.561, 6.921], [5.034, 10.679, 6.923], [3.782, 4.452, 6.921], [3.774, 8.017, 6.918], [1.263, 4.454, 6.92], [3.774, 0.891, 6.922], [2.523, 3.561, 6.921], [1.258, 0.89, 6.922], [2.518, 9.788, 8.181], [5.034, 6.229, 8.18], [2.518, 6.23, 8.178], [1.258, 8.906, 8.18], [5.035, 9.79, 8.184], [3.776, 5.346, 8.179], [3.779, 1.783, 8.182], [1.259, 5.347, 8.179], [1.258, 1.781, 8.183], [5.038, 2.667, 8.18], [2.518, 2.664, 8.178], [3.777, 8.906, 8.18], [3.777, 0.872, 9.41], [-0.001, 0.017, 9.414], [2.519, 0.019, 9.409], [1.258, 0.87, 9.411], [5.036, 7.144, 9.409], [1.26, 7.998, 9.411], [3.777, 4.429, 9.404], [1.257, 4.428, 9.402], [3.777, 7.998, 9.412], [2.519, 7.144, 9.404], [-0.001, 3.574, 9.413], [2.517, 3.577, 9.41], [-0.001, 6.54, 10.321], [3.775, 1.47, 10.326], [1.255, 1.469, 10.326], [2.519, 10.099, 10.323], [1.257, 8.593, 10.329], [2.521, 6.54, 10.317], [0.0, 10.1, 10.33], [3.772, 5.027, 10.321], [1.256, 5.023, 10.319], [3.777, 8.593, 10.331], [2.52, 2.979, 10.327], [-0.002, 2.978, 10.33], [4.443, 4.476, 13.424], [1.924, 4.477, 13.423], [1.892, 7.15, 13.424], [4.409, 7.144, 13.423], [4.414, 9.82, 13.429], [1.919, 1.806, 13.433], [1.894, 9.817, 13.436], [4.436, 1.802, 13.439], [0.643, 5.813, 15.341], [3.153, 8.482, 15.342], [3.168, 3.143, 15.343], [0.642, 0.471, 15.348], [3.161, 5.811, 15.371], [0.635, 8.482, 15.373], [0.652, 3.142, 15.374], [3.161, 0.47, 15.379], [4.419, 9.817, 17.296], [1.901, 7.148, 17.293], [4.424, 4.478, 17.294], [1.906, 1.808, 17.296], [4.424, 1.807, 17.296], [1.901, 9.815, 17.296], [4.418, 7.145, 17.294], [1.906, 4.477, 17.294], [3.162, 0.47, 19.232], [0.642, 8.479, 19.232], [3.162, 5.811, 19.232], [0.647, 3.142, 19.233], [0.642, 0.471, 19.235], [3.158, 8.481, 19.235], [0.642, 5.812, 19.235], [3.162, 3.143, 19.235], [4.42, 9.816, 21.171], [1.902, 7.147, 21.173], [4.422, 4.478, 21.174], [1.906, 1.807, 21.171], [4.424, 1.806, 21.171], [1.902, 9.814, 21.172], [4.419, 7.145, 21.174], [1.905, 4.477, 21.174]]}, "structure_relaxed_in_r2scan": {"lattice_angstrom": [[5.035, 0.0, 0.0], [0.0, 10.682, 0.0], [0.786, -5.145, 38.401]], "species": ["V", "V", "V", "V", "Zn", "Zn", "Zn", "Zn", "Zn", "Zn", "Zn", "Zn", "Zn", "Zn", "Zn", "Zn", "H", "H", "H", "H", "H", "H", "H", "H", "H", "H", "H", "H", "C", "C", "C", "C", "C", "C", "C", "C", "C", "C", "C", "C", "C", "C", "C", "C", "C", "C", "C", "C", "C", "C", "C", "C", "C", "C", "C", "C", "C", "C", "C", "C", "C", "C", "C", "C", "C", "C", "C", "C", "C", "C", "C", "C", "C", "C", "C", "C", "C", "C", "C", "C", "C", "C", "C", "C", "C", "C", "C", "C", "C", "C", "C", "C", "C", "C", "C", "C", "C", "C", "C", "C", "C", "C", "C", "C", "C", "C", "C", "C", "C", "C", "C", "C", "C", "C", "C", "C", "C", "C", "C", "C", "C", "C", "C", "C", "C", "C", "C", "C", "C", "C", "C", "C", "C", "C", "C", "C", "C", "C", "C", "C", "C", "C", "C", "C", "C", "C", "C", "C", "C", "C", "C", "C", "C", "C", "C", "C", "C", "C", "C", "C", "C", "C", "C", "C", "C", "C", "C", "C", "C", "C", "C", "C", "C", "C", "C", "C", "C", "C", "C", "C", "C", "C", "C", "C", "C", "C", "C", "C", "C", "C", "C", "C", "C", "C", "C", "C", "C", "C", "C", "C", "C", "C", "C", "C", "C", "C", "C", "C", "C", "C", "C", "C", "C", "C", "C", "C", "C", "C", "C", "C", "H", "H", "H", "H", "H", "H", "H", "H", "H", "H", "H", "H", "Zn", "Zn", "Zn", "Zn", "Zn", "Zn", "Zn", "Zn", "Zn", "Zn", "Zn", "Zn", "V", "V", "V", "V", "Zn", "Zn", "Zn", "Zn", "Zn", "Zn", "Zn", "Zn", "V", "V", "V", "V", "Zn", "Zn", "Zn", "Zn", "Zn", "Zn", "Zn", "Zn", "Zn", "Zn", "Zn", "Zn"], "cartesian_positions_angstrom": [[2.375, 5.615, -15.299], [4.893, 8.287, -15.298], [4.892, 2.944, -15.299], [2.374, 0.276, -15.303], [4.892, 5.614, -15.33], [2.375, 8.288, -15.328], [4.892, 0.277, -15.336], [2.374, 2.943, -15.328], [3.634, 6.951, -13.41], [1.115, 6.95, -13.41], [1.117, 4.276, -13.404], [3.632, 4.276, -13.404], [3.638, 9.631, -13.407], [1.112, 9.631, -13.406], [3.634, 1.605, -13.399], [1.112, 1.606, -13.399], [5.034, 3.233, -10.344], [2.519, 3.24, -10.344], [1.252, 4.769, -10.347], [3.774, 4.768, -10.346], [2.511, 10.357, -10.336], [3.774, 8.329, -10.346], [1.257, 1.209, -10.341], [3.774, 1.212, -10.339], [-0.009, 10.355, -10.34], [2.511, 6.8, -10.345], [1.258, 8.328, -10.346], [-0.001, 6.794, -10.345], [-0.005, 2.652, -9.42], [1.257, 5.356, -9.425], [2.512, 2.654, -9.422], [3.771, 1.801, -9.417], [1.253, 1.8, -9.42], [3.774, 5.358, -9.424], [3.774, 8.915, -9.423], [-0.001, 6.209, -9.421], [2.514, 9.768, -9.416], [1.254, 8.915, -9.423], [2.515, 6.21, -9.424], [-0.004, 9.769, -9.418], [-0.002, 3.564, -8.191], [2.515, 7.122, -8.193], [3.773, 0.886, -8.188], [3.776, 8.003, -8.19], [1.257, 4.447, -8.191], [1.255, 0.886, -8.19], [2.516, 3.563, -8.188], [-0.001, 7.122, -8.189], [3.774, 4.446, -8.193], [-0.004, 0.004, -8.19], [2.514, 0.004, -8.188], [1.257, 8.004, -8.191], [1.259, 1.78, -6.928], [2.518, 2.668, -6.927], [-0.002, 6.229, -6.927], [2.514, 6.23, -6.928], [3.775, 8.899, -6.928], [3.777, 1.78, -6.928], [5.035, 2.67, -6.928], [3.773, 5.338, -6.928], [1.261, 8.898, -6.929], [2.518, 9.791, -6.925], [0.0, 9.789, -6.928], [1.256, 5.339, -6.929], [2.518, 3.56, -5.667], [1.258, 0.89, -5.67], [5.036, 7.117, -5.667], [0.001, -0.002, -5.666], [2.517, -0.0, -5.667], [3.777, 4.45, -5.668], [5.034, 3.561, -5.668], [1.259, 8.009, -5.668], [3.777, 0.889, -5.67], [3.776, 8.007, -5.668], [2.517, 7.117, -5.668], [1.258, 4.451, -5.669], [-0.001, 9.79, -4.406], [2.518, 2.67, -4.404], [-0.003, 6.23, -4.405], [5.034, 2.672, -4.408], [1.256, 5.337, -4.406], [3.774, 5.336, -4.408], [3.776, 1.78, -4.41], [1.259, 8.901, -4.408], [2.517, 9.792, -4.406], [1.258, 1.781, -4.41], [2.516, 6.23, -4.407], [3.775, 8.901, -4.408], [0.0, 7.121, -3.147], [3.777, 4.451, -3.147], [0.0, 0.0, -3.147], [3.777, 8.011, -3.147], [0.0, 3.561, -3.147], [3.777, 0.89, -3.147], [2.518, 7.121, -3.147], [1.259, 4.451, -3.147], [2.518, 0.0, -3.147], [1.259, 8.011, -3.147], [2.518, 3.561, -3.147], [1.259, 0.89, -3.147], [1.259, 8.902, -1.888], [0.0, 6.231, -1.888], [1.259, 1.78, -1.888], [0.0, 9.792, -1.888], [1.259, 5.341, -1.888], [0.0, 2.67, -1.888], [3.777, 8.902, -1.888], [2.518, 6.231, -1.888], [3.777, 1.78, -1.888], [2.518, 9.792, -1.888], [3.777, 5.341, -1.888], [2.518, 2.67, -1.888], [2.518, 0.0, -0.629], [1.259, 8.011, -0.629], [2.518, 3.561, -0.629], [1.259, 0.89, -0.629], [2.518, 7.121, -0.629], [1.259, 4.451, -0.629], [0.0, 0.0, -0.629], [3.777, 8.011, -0.629], [0.0, 3.561, -0.629], [3.777, 0.89, -0.629], [0.0, 7.121, -0.629], [3.777, 4.451, -0.629], [3.777, 1.78, 0.629], [2.518, 9.792, 0.629], [3.777, 5.341, 0.629], [2.518, 2.67, 0.629], [3.777, 8.902, 0.629], [2.518, 6.231, 0.629], [1.259, 1.78, 0.629], [0.0, 9.792, 0.629], [1.259, 5.341, 0.629], [0.0, 2.67, 0.629], [1.259, 8.902, 0.629], [0.0, 6.231, 0.629], [0.0, 3.561, 1.888], [3.777, 0.89, 1.888], [0.0, 7.121, 1.888], [3.777, 4.451, 1.888], [0.0, 0.0, 1.888], [3.777, 8.011, 1.888], [2.518, 3.561, 1.888], [1.259, 0.89, 1.888], [2.518, 7.121, 1.888], [1.259, 4.451, 1.888], [2.518, 0.0, 1.888], [1.259, 8.011, 1.888], [1.259, 5.341, 3.147], [0.0, 2.67, 3.147], [1.259, 8.902, 3.147], [0.0, 6.231, 3.147], [1.259, 1.78, 3.147], [0.0, 9.792, 3.147], [3.777, 5.341, 3.147], [2.518, 2.67, 3.147], [3.777, 8.902, 3.147], [2.518, 6.231, 3.147], [3.777, 1.78, 3.147], [2.518, 9.792, 3.147], [2.518, -0.002, 4.404], [2.516, 7.12, 4.41], [1.258, 4.449, 4.411], [3.778, 4.45, 4.407], [1.258, 8.013, 4.406], [1.26, 0.891, 4.405], [5.035, 7.12, 4.406], [2.519, 3.562, 4.407], [-0.0, 3.562, 4.407], [5.036, -0.002, 4.409], [3.777, 0.891, 4.408], [3.776, 8.012, 4.407], [2.516, 9.794, 5.668], [2.518, 6.232, 5.669], [1.256, 8.903, 5.667], [5.038, 6.234, 5.667], [1.261, 5.342, 5.669], [-0.001, 2.67, 5.666], [5.034, 9.794, 5.67], [3.777, 5.342, 5.668], [2.519, 2.671, 5.669], [3.777, 8.904, 5.666], [1.258, 1.78, 5.667], [3.777, 1.78, 5.666], [2.517, 10.683, 6.928], [2.518, 7.122, 6.925], [0.001, 7.122, 6.926], [1.258, 8.011, 6.925], [5.034, 3.56, 6.925], [5.036, 10.684, 6.927], [3.776, 4.449, 6.926], [3.778, 8.01, 6.925], [1.259, 4.449, 6.927], [3.776, 0.893, 6.926], [2.518, 3.56, 6.927], [1.259, 0.891, 6.927], [2.517, 9.791, 8.188], [5.037, 6.227, 8.184], [2.52, 6.226, 8.187], [1.258, 8.907, 8.187], [5.033, 9.79, 8.188], [3.78, 5.345, 8.187], [3.775, 1.784, 8.189], [1.259, 5.346, 8.189], [1.262, 1.783, 8.188], [5.037, 2.663, 8.186], [2.518, 2.667, 8.189], [3.775, 8.906, 8.187], [3.776, 0.875, 9.422], [-0.001, 0.022, 9.416], [2.518, 0.02, 9.42], [1.258, 0.874, 9.422], [5.035, 7.142, 9.412], [1.26, 7.995, 9.419], [3.781, 4.431, 9.42], [1.261, 4.43, 9.418], [3.774, 7.994, 9.419], [2.517, 7.143, 9.413], [0.004, 3.576, 9.418], [2.52, 3.577, 9.42], [0.0, 6.551, 10.333], [3.774, 1.466, 10.342], [1.257, 1.466, 10.342], [2.514, 10.119, 10.345], [1.258, 8.583, 10.34], [2.518, 6.558, 10.336], [0.001, 10.116, 10.338], [3.786, 5.02, 10.341], [1.254, 5.02, 10.338], [3.771, 8.58, 10.341], [2.526, 2.995, 10.344], [0.004, 2.997, 10.343], [4.426, 4.482, 13.414], [1.904, 4.482, 13.412], [1.898, 7.143, 13.413], [4.418, 7.143, 13.411], [4.417, 9.815, 13.413], [1.905, 1.808, 13.414], [1.901, 9.814, 13.415], [4.421, 1.809, 13.416], [0.644, 5.812, 15.344], [3.159, 8.481, 15.339], [3.163, 3.143, 15.339], [0.643, 0.471, 15.338], [3.161, 5.812, 15.313], [0.641, 8.482, 15.31], [0.646, 3.142, 15.31], [3.161, 0.471, 15.309], [4.419, 9.818, 17.267], [1.902, 7.148, 17.269], [4.42, 4.476, 17.269], [1.903, 1.806, 17.267], [4.42, 1.806, 17.267], [1.902, 9.818, 17.267], [4.419, 7.148, 17.268], [1.903, 4.476, 17.269], [3.161, 0.471, 19.207], [0.643, 8.483, 19.207], [3.161, 5.812, 19.207], [0.644, 3.141, 19.207], [0.643, 0.471, 19.208], [3.161, 8.483, 19.207], [0.643, 5.812, 19.207], [3.161, 3.141, 19.208], [4.42, 9.817, 21.147], [1.902, 7.148, 21.145], [4.42, 4.476, 21.145], [1.902, 1.806, 21.147], [4.42, 1.806, 21.147], [1.902, 9.817, 21.147], [4.42, 7.148, 21.145], [1.902, 4.476, 21.145]]}}], "notes_on_the_results": {"notes": ["at hole barriers under 0.59 eV the Fermi level is inside r²SCAN's own valence band, whose holes may hold the barrier up", "the search could add or remove atoms at the chemical potentials given, as if from a reservoir, and the interface energy includes what that gained; had the two crystals been their only source, with pure elements left over, the same cells would give 0.70 J/m², or less if those elements reacted in turn"]}, "run_times": ["structure search with the learned potential PET-MAD, 4 runs (172 to 272 atoms): 1,189 to 1,914 s each on 16 vCPUs (AMD EPYC, Intel Xeon).", "r²SCAN relaxation in our DFT code, 2 runs (272 atoms): 290 to 1,111 s each on 16 vCPUs (Intel Xeon).", "r²SCAN single point in our DFT code, 2 runs (272 atoms): 1,363 to 3,114 s each on 16 vCPUs (Intel Xeon)."]}